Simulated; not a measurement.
{"material": "LaCu₂ on Ge(001)", "family": "metallic compounds on silicon and germanium", "design": {"semiconductor": "Ge", "face": "(001)", "contact": "LaCu2"}, "name": "LaCu₂ on Ge(001)", "semiconductor": "Ge", "semiconductor_face": "(001)", "contact": "LaCu2", "contact_structure": "relaxed from COD 1524225", "contact_space_group": "P6/mmm", "spin": "none, so any magnetic order is left out", "terminating_element": null, "segregated_element": null, "method": "Periodic cells of alternating semiconductor and contact, each with two interfaces and its own orientation of the contact, which takes the strain. The learned potential PET-MAD chose each cell's endings and arrangement. Our DFT code then relaxed all but the semiconductor's middle in r²SCAN (PAW, 480 eV). A barrier joins r²SCAN's Fermi level to the bulk's HSE06 band edges through the electrostatic potential in that middle, with spin–orbit coupling in the valence edge. It and the interface energy are means of the cell's two interfaces. The interface energy is against the bulk semiconductor and the strained contact, whose strain energy is the learned potential's, at the chemical potentials given, which are in the middle of any range that is left free, and against the pure element for any added atoms. That with no reservoir has each cell at the potentials that favour it least, of those that the two crystals allow. A relaxation has settled once its forces are under 0.12 eV/Å and the next step promises under 0.03 eV, or once they are under 0.35 eV/Å and two steps have gained under 0.03 eV.", "check_against_measurements": {"summary": "This method failed its comparison with measurements on such contacts. Against published barriers of 12 compound contacts on Si and Ge, half of them sputtered nitrides and most with one reading, it was 0.30 eV off (root mean square). The difference between two contacts was 0.36 eV off, which is worse than the 0.26 eV of predicting none, and had the right sign in only 7 of 18 pairs that differ by 0.2 eV or more. Three of the nitrides, including the worst miss, had an amorphous layer at the interface, which the calculation lacks, but it fails without them too. SiGe and interface energies are unchecked. So these values are this method's, and aren't known to be a real contact's.", "properties": {}}, "known_limit": "In the comparison with measurements, six of the seven contacts on Ge whose electron barriers were calculated under 0.35 eV measure 0.49 to 0.60 eV. So a low calculated electron barrier on Ge, or a high one for holes, is probably not a real contact's.", "notes": ["every interface is clean and at 0 K; the search lets the outer 3 to 4 Å of each crystal mix, which for a reactive metal can take up most or all of the contact, as that may be only 11 Å thick", "the search is short and can miss the lowest arrangement, and the barriers have no image lowering or band bending", "the k-mesh is shifted to leave out the zone's centre, so states at a band's very edge aren't sampled; a negative barrier means that the Fermi level lies in the band, and its size is rough", "VASP supplied the band edges' small steps from the k-mesh to the true extrema, and the spin–orbit shift"], "caution": "Some of these results are doubtful; see the notes after them.", "electron_barrier_eV": 0.31, "hole_barrier_eV": 0.34, "hse06_band_gap_eV": 0.65, "interface_energy_J_per_m2": -0.92, "interface_energy_with_no_reservoir_J_per_m2": -0.73, "values_are": "means over the cells", "cells_without_a_result": 0, "barrier_standard_error_eV": 0.08, "barrier_standard_error_is": "from these cells' scatter", "chemical_potentials_against_the_elements_eV": {"Ge": 0.0, "La": -0.3, "Cu": -0.15}, "cells": [{"contact_face": "(10-12)", "contact_strains_percent": [-4.3, -6.7], "area_angstrom2": 64.4, "formula": "Cu23Ge76La17", "electron_barrier_eV": 0.37, "hole_barrier_eV": 0.29, "interface_energy_J_per_m2": -1.22, "rough_electron_barriers_at_the_semiconductors_upper_and_lower_faces_from_the_field_in_its_middle_eV": [0.43, 0.3], "k_mesh": [4, 4, 1], "largest_force_eV_per_angstrom": 0.052, "relaxation_settled": true, "thickest_mixed_layer_angstrom": 4.5, "contact_atoms": 40, "contact_atoms_over_3.6_angstrom_from_the_semiconductors": 13, "structure_from_the_learned_potential": {"lattice_angstrom": [[8.027, 0.0, 0.0], [0.0, 8.027, 0.0], [2.95, -2.014, 39.577]], "species": ["Cu", "Cu", "Cu", "Cu", "La", "La", "Ge", "Ge", "Ge", "Ge", "Cu", "Cu", "Ge", "Ge", "Cu", "Cu", "La", "La", "Ge", "Ge", "La", "La", "Ge", "Ge", "Ge", "Ge", "Ge", "Ge", "Ge", "Ge", "Ge", "Ge", "Ge", "Ge", "Ge", "Ge", "Ge", "Ge", "Ge", "Ge", "Ge", "Ge", "Ge", "Ge", "Ge", "Ge", "Ge", "Ge", "Ge", "Ge", "Ge", "Ge", "Ge", "Ge", "Ge", "Ge", "Ge", "Ge", "Ge", "Ge", "Ge", "Ge", "Ge", "Ge", "Ge", "Ge", "Ge", "Ge", "Ge", "Ge", "Ge", "Ge", "Ge", "Ge", "Ge", "Ge", "Ge", "Ge", "Ge", "Ge", "Ge", "Ge", "Ge", "Ge", "Ge", "Ge", "Ge", "Cu", "Ge", "La", "Cu", "La", "La", "Ge", "Ge", "Cu", "La", "La", "Cu", "Cu", "Cu", "Cu", "La", "La", "Cu", "Cu", "Cu", "Cu", "La", "La", "Cu", "Cu", "Cu", "Cu", "La", "La"], "cartesian_positions_angstrom": [[2.884, 2.022, -17.51], [2.884, 6.024, -17.514], [1.851, 4.024, -16.329], [1.854, 8.037, -16.334], [4.762, 4.022, -16.077], [4.762, 0.008, -16.073], [7.652, 8.036, -15.512], [7.649, 4.024, -15.51], [2.522, 2.016, -15.082], [2.52, 6.03, -15.084], [6.849, 2.018, -14.503], [6.85, 6.032, -14.502], [4.554, 2.012, -13.497], [4.553, 6.024, -13.498], [6.386, 4.023, -13.139], [6.386, 0.01, -13.139], [1.426, 8.037, -13.095], [1.426, 4.024, -13.094], [7.309, 2.014, -11.819], [7.309, 6.027, -11.819], [4.263, 8.033, -11.008], [4.262, 4.02, -11.008], [1.751, 2.01, -10.375], [1.751, 6.023, -10.375], [5.995, 6.027, -9.705], [5.995, 2.014, -9.705], [1.876, 8.031, -8.793], [1.876, 4.018, -8.793], [6.099, 8.034, -8.327], [6.099, 4.02, -8.327], [3.915, 8.027, -7.185], [3.914, 4.013, -7.185], [0.114, 4.019, -7.056], [0.114, 8.032, -7.056], [3.98, 6.021, -5.722], [3.98, 2.007, -5.722], [0.033, 6.024, -5.656], [0.033, 2.011, -5.656], [6.02, 2.007, -4.257], [6.02, 6.02, -4.257], [2.007, 2.007, -4.257], [2.007, 6.02, -4.257], [6.02, 4.013, -2.838], [6.02, 8.027, -2.838], [2.007, 4.013, -2.838], [2.007, 8.027, -2.838], [0.0, 0.0, -1.419], [0.0, 4.013, -1.419], [4.013, 0.0, -1.419], [4.013, 4.013, -1.419], [0.0, 2.007, 0.0], [0.0, 6.02, 0.0], [4.013, 2.007, 0.0], [4.013, 6.02, 0.0], [2.007, 6.02, 1.419], [2.007, 2.007, 1.419], [6.02, 6.02, 1.419], [6.02, 2.007, 1.419], [2.007, 8.027, 2.838], [2.007, 4.013, 2.838], [6.02, 8.027, 2.838], [6.02, 4.013, 2.838], [4.013, 4.013, 4.257], [4.013, 0.0, 4.257], [8.027, 4.013, 4.257], [8.027, 0.0, 4.257], [4.005, 6.023, 5.703], [4.045, 2.006, 5.706], [8.007, 6.027, 5.667], [8.002, 1.996, 5.661], [1.976, 1.979, 7.042], [1.962, 6.027, 7.094], [6.033, 6.051, 7.133], [6.064, 1.993, 7.181], [1.926, 3.97, 8.442], [1.969, 0.02, 8.504], [6.132, 4.053, 8.562], [6.072, 8.004, 8.654], [3.991, 3.934, 9.708], [3.959, 7.966, 9.924], [0.08, 4.061, 10.112], [0.082, 7.99, 10.121], [3.595, 5.784, 11.182], [3.772, 2.086, 11.258], [0.067, 2.023, 11.557], [0.702, 6.034, 11.594], [5.677, 1.928, 12.831], [2.054, 2.537, 12.907], [5.457, 6.013, 12.986], [3.126, 7.84, 13.145], [4.412, 3.901, 13.319], [7.523, 7.96, 13.921], [7.619, 4.078, 13.912], [2.581, 4.131, 14.769], [1.663, 1.76, 15.325], [1.576, 6.213, 15.4], [4.642, 2.08, 16.026], [4.599, 5.993, 16.125], [7.582, 2.008, 16.488], [7.52, 6.051, 16.544], [6.444, 0.046, 17.282], [6.492, 4.004, 17.286], [1.408, 3.997, 17.772], [1.376, 8.029, 17.857], [4.31, 8.043, 18.471], [4.341, 4.016, 18.479], [3.218, 2.023, 19.167], [3.212, 6.021, 19.169], [6.16, 6.028, 19.755], [6.172, 2.008, 19.725], [1.107, 2.013, 20.293], [1.103, 6.018, 20.31], [-0.024, 4.014, 20.969], [-0.02, 8.034, 20.978], [2.946, 8.031, 21.742], [2.946, 4.015, 21.735]]}, "structure_relaxed_in_r2scan": {"lattice_angstrom": [[8.027, 0.0, 0.0], [0.0, 8.027, 0.0], [2.907, -2.015, 39.609]], "species": ["Cu", "Cu", "Cu", "Cu", "La", "La", "Ge", "Ge", "Ge", "Ge", "Cu", "Cu", "Ge", "Ge", "Cu", "Cu", "La", "La", "Ge", "Ge", "La", "La", "Ge", "Ge", "Ge", "Ge", "Ge", "Ge", "Ge", "Ge", "Ge", "Ge", "Ge", "Ge", "Ge", "Ge", "Ge", "Ge", "Ge", "Ge", "Ge", "Ge", "Ge", "Ge", "Ge", "Ge", "Ge", "Ge", "Ge", "Ge", "Ge", "Ge", "Ge", "Ge", "Ge", "Ge", "Ge", "Ge", "Ge", "Ge", "Ge", "Ge", "Ge", "Ge", "Ge", "Ge", "Ge", "Ge", "Ge", "Ge", "Ge", "Ge", "Ge", "Ge", "Ge", "Ge", "Ge", "Ge", "Ge", "Ge", "Ge", "Ge", "Ge", "Ge", "Ge", "Ge", "Ge", "Cu", "Ge", "La", "Cu", "La", "La", "Ge", "Ge", "Cu", "La", "La", "Cu", "Cu", "Cu", "Cu", "La", "La", "Cu", "Cu", "Cu", "Cu", "La", "La", "Cu", "Cu", "Cu", "Cu", "La", "La"], "cartesian_positions_angstrom": [[2.95, 2.014, -17.492], [2.951, 6.023, -17.506], [1.873, 4.021, -16.348], [1.873, 8.03, -16.37], [4.774, 4.021, -16.096], [4.762, 0.003, -16.055], [7.674, 8.023, -15.493], [7.678, 4.027, -15.481], [2.547, 2.013, -15.058], [2.557, 6.026, -15.06], [6.851, 2.011, -14.468], [6.841, 6.025, -14.455], [4.567, 2.027, -13.49], [4.561, 6.012, -13.479], [6.397, 4.015, -13.116], [6.392, 0.009, -13.122], [1.446, 8.028, -13.111], [1.456, 4.021, -13.101], [7.314, 2.012, -11.794], [7.31, 6.025, -11.793], [4.224, 8.031, -11.048], [4.223, 4.02, -11.031], [1.736, 2.007, -10.356], [1.736, 6.025, -10.352], [5.937, 6.027, -9.716], [5.936, 2.008, -9.719], [1.854, 8.03, -8.771], [1.853, 4.015, -8.772], [6.092, 8.032, -8.333], [6.092, 4.016, -8.335], [3.905, 8.029, -7.182], [3.905, 4.014, -7.182], [0.098, 4.015, -7.05], [0.099, 8.029, -7.05], [3.977, 6.021, -5.727], [3.977, 2.008, -5.726], [0.027, 6.022, -5.654], [0.026, 2.008, -5.654], [6.02, 2.007, -4.257], [6.02, 6.02, -4.257], [2.007, 2.007, -4.257], [2.007, 6.02, -4.257], [6.02, 4.013, -2.838], [6.02, 8.027, -2.838], [2.007, 4.013, -2.838], [2.007, 8.027, -2.838], [0.0, 0.0, -1.419], [0.0, 4.013, -1.419], [4.013, 0.0, -1.419], [4.013, 4.013, -1.419], [0.0, 2.007, 0.0], [0.0, 6.02, 0.0], [4.013, 2.007, 0.0], [4.013, 6.02, 0.0], [2.007, 6.02, 1.419], [2.007, 2.007, 1.419], [6.02, 6.02, 1.419], [6.02, 2.007, 1.419], [2.007, 8.027, 2.838], [2.007, 4.013, 2.838], [6.02, 8.027, 2.838], [6.02, 4.013, 2.838], [4.013, 4.013, 4.257], [4.013, 0.0, 4.257], [8.027, 4.013, 4.257], [8.027, 0.0, 4.257], [4.011, 6.023, 5.703], [4.05, 2.009, 5.708], [8.016, 6.027, 5.667], [8.007, 1.998, 5.66], [1.983, 1.987, 7.041], [1.97, 6.031, 7.097], [6.04, 6.053, 7.129], [6.072, 2.0, 7.18], [1.947, 3.979, 8.444], [1.982, 0.028, 8.5], [6.141, 4.059, 8.56], [6.078, 8.013, 8.639], [4.006, 3.955, 9.724], [3.971, 7.991, 9.909], [0.097, 4.068, 10.1], [0.086, 7.999, 10.101], [3.582, 5.835, 11.168], [3.769, 2.088, 11.253], [0.106, 2.032, 11.548], [0.72, 6.038, 11.586], [5.662, 1.955, 12.827], [2.072, 2.553, 12.915], [5.446, 6.025, 12.972], [3.107, 7.848, 13.18], [4.399, 3.916, 13.337], [7.507, 7.977, 13.871], [7.631, 4.098, 13.893], [2.554, 4.092, 14.8], [1.67, 1.754, 15.332], [1.56, 6.18, 15.423], [4.65, 2.073, 16.019], [4.616, 5.939, 16.108], [7.59, 1.994, 16.478], [7.513, 6.032, 16.569], [6.42, 0.032, 17.268], [6.494, 3.986, 17.307], [1.417, 3.965, 17.779], [1.372, 8.009, 17.873], [4.301, 8.02, 18.475], [4.347, 4.006, 18.526], [3.231, 2.001, 19.209], [3.2, 6.009, 19.2], [6.142, 6.03, 19.798], [6.176, 1.983, 19.73], [1.098, 1.999, 20.291], [1.084, 6.01, 20.321], [-0.023, 3.998, 20.964], [-0.016, 8.026, 20.987], [2.912, 8.022, 21.792], [2.922, 4.007, 21.749]]}}, {"contact_face": "(10-10)", "contact_strains_percent": [3.9, -6.7], "area_angstrom2": 80.5, "formula": "Cu29Ge78La22", "electron_barrier_eV": 0.2, "hole_barrier_eV": 0.46, "interface_energy_J_per_m2": -0.96, "rough_electron_barriers_at_the_semiconductors_upper_and_lower_faces_from_the_field_in_its_middle_eV": [0.28, 0.11], "k_mesh": [4, 4, 1], "largest_force_eV_per_angstrom": 0.085, "relaxation_settled": true, "thickest_mixed_layer_angstrom": 3.7, "contact_atoms": 51, "contact_atoms_over_3.6_angstrom_from_the_semiconductors": 15, "structure_from_the_learned_potential": {"lattice_angstrom": [[4.013, 8.027, 0.0], [-8.027, 4.013, 0.0], [2.487, -2.63, 35.441]], "species": ["Cu", "Cu", "Cu", "Cu", "Cu", "Cu", "Cu", "Cu", "Ge", "Cu", "Cu", "Ge", "La", "La", "La", "Ge", "Ge", "La", "La", "La", "La", "Ge", "Ge", "Ge", "Ge", "Ge", "Ge", "Ge", "Ge", "Ge", "Ge", "Ge", "Ge", "Ge", "Ge", "Ge", "Ge", "Ge", "Ge", "Ge", "Ge", "Ge", "Ge", "Ge", "Ge", "Ge", "Ge", "Ge", "Ge", "Ge", "Ge", "Ge", "Ge", "Ge", "Ge", "Ge", "Ge", "Ge", "Ge", "Ge", "Ge", "Ge", "Ge", "Ge", "Ge", "Ge", "Ge", "Ge", "Ge", "Ge", "Ge", "Ge", "Ge", "Ge", "Ge", "Ge", "Ge", "Ge", "Ge", "Ge", "Ge", "Ge", "Ge", "Ge", "Ge", "Ge", "Ge", "Ge", "Ge", "Ge", "Ge", "La", "La", "La", "La", "Ge", "La", "Cu", "Cu", "Ge", "Ge", "Ge", "Cu", "Cu", "Cu", "Cu", "Cu", "Cu", "Cu", "La", "La", "La", "La", "La", "Cu", "Cu", "Cu", "Cu", "Cu", "Cu", "Cu", "Cu", "Cu", "Cu", "La", "La", "La", "La", "La"], "cartesian_positions_angstrom": [[-0.505, 9.157, -15.784], [1.688, 5.95, -15.766], [-1.606, 3.725, -15.749], [-7.338, 4.403, -15.648], [-3.941, 7.138, -15.235], [-2.021, 10.568, -14.646], [-0.166, 5.063, -14.338], [-0.024, 2.475, -14.265], [0.543, 7.438, -14.185], [2.06, 4.066, -14.122], [-1.855, 8.072, -14.022], [-2.622, 5.434, -13.969], [-2.786, 2.295, -13.529], [-5.687, 5.192, -13.422], [3.313, 6.64, -13.287], [-1.678, 10.018, -12.324], [-0.259, 1.28, -11.842], [-3.724, 7.591, -11.702], [0.154, 4.324, -11.55], [0.178, 7.998, -10.912], [-4.076, 3.905, -10.451], [-6.176, 6.052, -10.334], [2.562, 6.002, -10.182], [-1.816, 2.05, -10.076], [-2.722, 10.049, -9.995], [-1.874, 5.986, -9.958], [-5.992, 8.025, -8.723], [2.162, 8.002, -8.588], [-2.092, 8.015, -8.547], [-6.251, 4.131, -8.559], [-1.818, 4.031, -8.444], [0.024, 8.058, -7.221], [-4.031, 3.985, -7.179], [-4.077, 7.955, -7.132], [0.158, 4.054, -7.076], [3.97, 8.055, -6.98], [-0.0, 10.025, -5.718], [-4.021, 5.971, -5.695], [-4.02, 9.978, -5.68], [0.008, 2.061, -5.639], [0.012, 6.084, -5.703], [2.007, 6.02, -4.257], [-2.007, 2.007, -4.257], [-2.007, 6.02, -4.257], [-2.007, 10.033, -4.257], [-6.02, 6.02, -4.257], [2.007, 8.027, -2.838], [-2.007, 4.013, -2.838], [-2.007, 8.027, -2.838], [-6.02, 4.013, -2.838], [-6.02, 8.027, -2.838], [-4.013, 8.027, -1.419], [0.0, 0.0, -1.419], [0.0, 4.013, -1.419], [0.0, 8.027, -1.419], [-4.013, 4.013, -1.419], [-4.013, 10.033, 0.0], [0.0, 2.007, 0.0], [0.0, 6.02, 0.0], [0.0, 10.033, 0.0], [-4.013, 6.02, 0.0], [-2.007, 6.02, 1.419], [-2.007, 10.033, 1.419], [-6.02, 6.02, 1.419], [2.007, 6.02, 1.419], [-2.007, 2.007, 1.419], [-2.007, 8.027, 2.838], [-6.02, 4.013, 2.838], [-6.02, 8.027, 2.838], [2.007, 8.027, 2.838], [-2.007, 4.013, 2.838], [0.0, 4.013, 4.257], [0.0, 8.027, 4.257], [-4.013, 4.013, 4.257], [-4.013, 8.027, 4.257], [0.0, 0.0, 4.257], [-0.04, 5.998, 5.741], [-0.032, 10.01, 5.668], [-4.04, 6.012, 5.61], [-3.946, 10.073, 5.653], [-0.03, 2.015, 5.769], [2.087, 6.072, 7.045], [-1.989, 10.064, 7.156], [-5.925, 6.1, 7.137], [-2.136, 2.001, 7.195], [-2.179, 6.038, 7.156], [-5.329, 4.05, 8.531], [-5.454, 8.162, 8.556], [1.954, 7.975, 8.606], [-2.586, 8.127, 8.602], [-2.644, 4.006, 8.821], [-0.202, 5.807, 9.392], [0.051, 2.073, 9.537], [-0.158, 9.536, 10.317], [-4.004, 6.61, 10.856], [-6.358, 3.591, 10.795], [2.831, 6.637, 11.208], [-2.268, 3.809, 11.418], [-2.652, 9.2, 11.926], [1.395, 3.875, 12.104], [-1.142, 7.14, 12.082], [-1.674, 1.507, 12.168], [-7.041, 5.339, 12.224], [-4.543, 4.239, 12.349], [0.634, 8.23, 13.264], [-2.612, 5.529, 13.281], [-4.73, 8.928, 13.38], [-2.366, 11.134, 13.388], [-0.343, 2.932, 13.473], [-5.512, 6.223, 14.727], [0.249, 5.53, 14.586], [-2.208, 8.437, 14.771], [3.332, 7.99, 14.851], [-3.161, 2.972, 14.66], [-0.332, 2.802, 15.96], [-2.629, 5.67, 15.855], [-5.014, 9.039, 15.88], [0.571, 8.253, 15.847], [-5.947, 3.376, 15.862], [-7.123, 5.087, 17.245], [-1.529, 4.241, 17.51], [-3.88, 7.327, 17.227], [1.801, 6.655, 17.232], [-0.66, 9.82, 17.264], [-4.344, 4.596, 18.478], [1.27, 3.881, 18.565], [-1.026, 6.987, 18.424], [-3.408, 10.172, 18.44], [-1.902, 1.449, 18.538]]}, "structure_relaxed_in_r2scan": {"lattice_angstrom": [[4.013, 8.027, 0.0], [-8.027, 4.013, 0.0], [2.473, -2.619, 35.5]], "species": ["Cu", "Cu", "Cu", "Cu", "Cu", "Cu", "Cu", "Cu", "Ge", "Cu", "Cu", "Ge", "La", "La", "La", "Ge", "Ge", "La", "La", "La", "La", "Ge", "Ge", "Ge", "Ge", "Ge", "Ge", "Ge", "Ge", "Ge", "Ge", "Ge", "Ge", "Ge", "Ge", "Ge", "Ge", "Ge", "Ge", "Ge", "Ge", "Ge", "Ge", "Ge", "Ge", "Ge", "Ge", "Ge", "Ge", "Ge", "Ge", "Ge", "Ge", "Ge", "Ge", "Ge", "Ge", "Ge", "Ge", "Ge", "Ge", "Ge", "Ge", "Ge", "Ge", "Ge", "Ge", "Ge", "Ge", "Ge", "Ge", "Ge", "Ge", "Ge", "Ge", "Ge", "Ge", "Ge", "Ge", "Ge", "Ge", "Ge", "Ge", "Ge", "Ge", "Ge", "Ge", "Ge", "Ge", "Ge", "Ge", "La", "La", "La", "La", "Ge", "La", "Cu", "Cu", "Ge", "Ge", "Ge", "Cu", "Cu", "Cu", "Cu", "Cu", "Cu", "Cu", "La", "La", "La", "La", "La", "Cu", "Cu", "Cu", "Cu", "Cu", "Cu", "Cu", "Cu", "Cu", "Cu", "La", "La", "La", "La", "La"], "cartesian_positions_angstrom": [[-0.529, 9.166, -15.787], [1.706, 5.97, -15.767], [-1.639, 3.702, -15.755], [-7.317, 4.399, -15.632], [-3.94, 7.107, -15.262], [-2.019, 10.592, -14.603], [-0.169, 5.02, -14.35], [-0.01, 2.48, -14.274], [0.496, 7.394, -14.147], [2.078, 4.082, -14.128], [-1.89, 8.079, -14.045], [-2.588, 5.441, -13.941], [-2.732, 2.26, -13.45], [-5.677, 5.218, -13.384], [3.333, 6.652, -13.236], [-1.673, 9.968, -12.306], [-0.191, 1.279, -11.726], [-3.698, 7.527, -11.737], [0.154, 4.382, -11.542], [0.181, 7.934, -10.964], [-4.098, 3.886, -10.462], [-6.128, 6.118, -10.338], [2.561, 6.006, -10.122], [-1.868, 2.025, -10.095], [-2.8, 10.065, -10.005], [-1.91, 5.975, -9.9], [-5.982, 8.032, -8.677], [2.128, 8.014, -8.568], [-2.092, 8.048, -8.558], [-6.238, 4.143, -8.564], [-1.856, 3.993, -8.422], [0.017, 8.058, -7.193], [-4.047, 3.982, -7.143], [-4.055, 7.971, -7.112], [0.135, 4.046, -7.062], [3.966, 8.061, -6.988], [0.0, 10.021, -5.702], [-4.018, 5.981, -5.689], [-4.021, 9.993, -5.679], [0.01, 2.055, -5.637], [0.003, 6.075, -5.697], [2.007, 6.02, -4.257], [-2.007, 2.007, -4.257], [-2.007, 6.02, -4.257], [-2.007, 10.033, -4.257], [-6.02, 6.02, -4.257], [2.007, 8.027, -2.838], [-2.007, 4.013, -2.838], [-2.007, 8.027, -2.838], [-6.02, 4.013, -2.838], [-6.02, 8.027, -2.838], [-4.013, 8.027, -1.419], [0.0, 0.0, -1.419], [0.0, 4.013, -1.419], [0.0, 8.027, -1.419], [-4.013, 4.013, -1.419], [-4.013, 10.033, 0.0], [0.0, 2.007, 0.0], [0.0, 6.02, 0.0], [0.0, 10.033, 0.0], [-4.013, 6.02, 0.0], [-2.007, 6.02, 1.419], [-2.007, 10.033, 1.419], [-6.02, 6.02, 1.419], [2.007, 6.02, 1.419], [-2.007, 2.007, 1.419], [-2.007, 8.027, 2.838], [-6.02, 4.013, 2.838], [-6.02, 8.027, 2.838], [2.007, 8.027, 2.838], [-2.007, 4.013, 2.838], [0.0, 4.013, 4.257], [0.0, 8.027, 4.257], [-4.013, 4.013, 4.257], [-4.013, 8.027, 4.257], [0.0, 0.0, 4.257], [-0.02, 5.992, 5.707], [-0.031, 10.011, 5.66], [-4.0, 6.009, 5.616], [-3.96, 10.077, 5.645], [-0.025, 2.017, 5.746], [2.079, 6.064, 7.044], [-1.99, 10.069, 7.138], [-5.91, 6.094, 7.113], [-2.129, 2.0, 7.179], [-2.122, 6.052, 7.151], [-5.304, 4.037, 8.542], [-5.391, 8.15, 8.5], [1.914, 7.968, 8.564], [-2.612, 8.129, 8.561], [-2.628, 3.986, 8.788], [-0.24, 5.775, 9.559], [0.06, 2.052, 9.561], [-0.159, 9.484, 10.34], [-4.025, 6.634, 10.844], [-6.338, 3.57, 10.808], [2.828, 6.618, 11.12], [-2.255, 3.818, 11.438], [-2.662, 9.276, 11.988], [1.347, 3.895, 12.064], [-1.194, 7.198, 12.118], [-1.651, 1.497, 12.123], [-7.021, 5.333, 12.219], [-4.537, 4.254, 12.331], [0.615, 8.265, 13.286], [-2.655, 5.558, 13.291], [-4.761, 8.969, 13.386], [-2.303, 11.187, 13.448], [-0.328, 2.91, 13.489], [-5.538, 6.257, 14.694], [0.194, 5.541, 14.594], [-2.215, 8.469, 14.796], [3.318, 7.938, 14.794], [-3.141, 2.966, 14.67], [-0.335, 2.762, 15.985], [-2.686, 5.691, 15.87], [-5.046, 9.035, 15.9], [0.572, 8.256, 15.894], [-5.95, 3.392, 15.91], [-7.143, 5.082, 17.275], [-1.527, 4.249, 17.496], [-3.896, 7.355, 17.257], [1.799, 6.658, 17.266], [-0.667, 9.829, 17.308], [-4.355, 4.627, 18.547], [1.291, 3.901, 18.599], [-1.025, 6.981, 18.523], [-3.413, 10.191, 18.531], [-1.924, 1.453, 18.617]]}}, {"contact_face": "(10-10)", "contact_strains_percent": [4.1, -6.9], "area_angstrom2": 96.6, "formula": "Cu35Ge102La25", "electron_barrier_eV": 0.52, "hole_barrier_eV": 0.13, "interface_energy_J_per_m2": -0.9, "rough_electron_barriers_at_the_semiconductors_upper_and_lower_faces_from_the_field_in_its_middle_eV": [0.59, 0.45], "k_mesh": [4, 4, 1], "largest_force_eV_per_angstrom": 0.068, "relaxation_settled": true, "thickest_mixed_layer_angstrom": 6.3, "contact_atoms": 60, "contact_atoms_over_3.6_angstrom_from_the_semiconductors": 16, "structure_from_the_learned_potential": {"lattice_angstrom": [[4.013, 8.027, 0.0], [-8.027, 8.027, 0.0], [3.224, -1.213, 36.991]], "species": ["Cu", "Ge", "Cu", "Cu", "Cu", "La", "Ge", "Ge", "Ge", "Cu", "Cu", "Cu", "Cu", "Ge", "Ge", "La", "Cu", "Cu", "Ge", "La", "Ge", "Cu", "Ge", "La", "Cu", "La", "Ge", "Ge", "Ge", "Ge", "La", "La", "Ge", "Ge", "Ge", "Ge", "Ge", "Ge", "Ge", "Ge", "Ge", "Ge", "Ge", "Ge", "Ge", "Ge", "Ge", "Ge", "Ge", "Ge", "Ge", "Ge", "Ge", "Ge", "Ge", "Ge", "Ge", "Ge", "Ge", "Ge", "Ge", "Ge", "Ge", "Ge", "Ge", "Ge", "Ge", "Ge", "Ge", "Ge", "Ge", "Ge", "Ge", "Ge", "Ge", "Ge", "Ge", "Ge", "Ge", "Ge", "Ge", "Ge", "Ge", "Ge", "Ge", "Ge", "Ge", "Ge", "Ge", "Ge", "Ge", "Ge", "Ge", "Ge", "Ge", "Ge", "Ge", "Ge", "Ge", "Ge", "Ge", "Ge", "Ge", "Ge", "Ge", "Ge", "Ge", "Ge", "Ge", "Ge", "Ge", "Ge", "Ge", "Ge", "Ge", "La", "Ge", "La", "Ge", "Ge", "La", "La", "La", "La", "Cu", "Ge", "Ge", "Ge", "Cu", "Cu", "Cu", "Cu", "Cu", "Cu", "Cu", "Cu", "Cu", "Cu", "La", "La", "La", "La", "La", "La", "Cu", "Cu", "Cu", "Cu", "Cu", "Cu", "Cu", "Cu", "Cu", "Cu", "Cu", "Cu", "La", "La", "La", "La", "La", "La"], "cartesian_positions_angstrom": [[-4.093, 15.07, -16.939], [-1.15, 12.364, -16.687], [-4.168, 9.23, -16.482], [0.4, 4.336, -16.382], [-2.986, 13.537, -15.634], [-2.476, 6.149, -15.739], [-5.583, 10.925, -15.429], [-1.318, 2.594, -15.487], [-5.926, 7.87, -15.416], [-5.455, 13.395, -15.602], [-2.83, 11.127, -15.247], [0.38, 11.375, -15.181], [0.342, 8.894, -15.022], [0.548, 6.459, -14.91], [-2.132, 8.849, -14.89], [3.25, 7.8, -14.071], [-0.588, 4.489, -13.939], [0.714, 2.415, -13.761], [-1.02, 10.464, -13.34], [-1.458, 13.566, -13.299], [-4.246, 12.499, -13.594], [-2.438, 2.43, -13.235], [-2.61, 4.854, -12.808], [-4.391, 9.491, -12.86], [1.569, 5.108, -13.035], [-0.578, 7.481, -12.212], [-7.28, 8.907, -11.65], [-3.782, 14.345, -11.421], [2.183, 9.065, -11.281], [-3.679, 6.594, -11.151], [-0.1, 3.709, -10.888], [0.044, 11.193, -10.5], [1.986, 6.023, -10.423], [-2.748, 9.882, -10.049], [-1.837, 13.977, -9.937], [-5.488, 9.846, -9.888], [-1.773, 6.078, -9.692], [1.976, 8.044, -8.883], [-5.962, 12.052, -8.665], [-2.148, 11.935, -8.524], [-2.051, 8.134, -8.428], [-5.923, 7.933, -8.433], [-1.983, 3.925, -8.433], [3.944, 8.049, -7.265], [0.069, 8.11, -7.209], [0.068, 4.011, -7.117], [-0.048, 12.007, -7.086], [-4.087, 12.093, -7.07], [-3.989, 7.983, -6.962], [0.006, 1.98, -5.717], [0.023, 6.074, -5.735], [0.017, 10.021, -5.668], [-4.017, 5.968, -5.634], [-4.024, 10.054, -5.658], [-4.034, 14.133, -5.704], [-6.02, 6.02, -4.257], [-6.02, 10.033, -4.257], [2.007, 6.02, -4.257], [-2.007, 2.007, -4.257], [-2.007, 6.02, -4.257], [-2.007, 10.033, -4.257], [-6.02, 8.027, -2.838], [-6.02, 12.04, -2.838], [2.007, 8.027, -2.838], [-2.007, 4.013, -2.838], [-2.007, 8.027, -2.838], [-2.007, 12.04, -2.838], [-4.013, 4.013, -1.419], [-4.013, 8.027, -1.419], [-4.013, 12.04, -1.419], [-8.027, 8.027, -1.419], [0.0, 4.013, -1.419], [0.0, 8.027, -1.419], [-4.013, 6.02, 0.0], [-4.013, 10.033, 0.0], [-4.013, 14.047, 0.0], [0.0, 2.007, 0.0], [0.0, 6.02, 0.0], [0.0, 10.033, 0.0], [-2.007, 2.007, 1.419], [-2.007, 6.02, 1.419], [-2.007, 10.033, 1.419], [-6.02, 6.02, 1.419], [-6.02, 10.033, 1.419], [2.007, 6.02, 1.419], [-2.007, 4.013, 2.838], [-2.007, 8.027, 2.838], [-2.007, 12.04, 2.838], [-6.02, 8.027, 2.838], [-6.02, 12.04, 2.838], [2.007, 8.027, 2.838], [-8.027, 8.027, 4.257], [0.0, 4.013, 4.257], [0.0, 8.027, 4.257], [-4.013, 4.013, 4.257], [-4.013, 8.027, 4.257], [-4.013, 12.04, 4.257], [-0.047, 2.05, 5.684], [0.033, 6.006, 5.768], [0.034, 9.987, 5.67], [-4.057, 6.046, 5.684], [-4.038, 10.046, 5.667], [-3.951, 14.024, 5.65], [-1.999, 10.05, 7.026], [-6.066, 10.06, 7.091], [-2.094, 6.021, 7.145], [-6.041, 6.08, 7.178], [1.994, 10.018, 7.188], [2.174, 6.026, 7.168], [-2.521, 8.135, 8.468], [-1.567, 11.995, 8.521], [-2.807, 3.979, 8.526], [-6.444, 8.163, 8.609], [2.663, 8.073, 8.615], [-5.92, 11.957, 8.664], [-0.087, 6.008, 9.51], [-3.856, 10.834, 9.91], [-3.784, 13.907, 10.042], [-0.82, 8.858, 10.158], [-1.699, 3.754, 10.719], [-4.007, 8.082, 11.084], [1.151, 2.752, 11.398], [-0.857, 11.55, 11.482], [1.847, 8.614, 11.656], [-1.81, 5.594, 12.363], [1.547, 5.63, 12.46], [-3.92, 11.075, 12.489], [-1.236, 8.056, 12.511], [-7.157, 7.923, 12.694], [-5.408, 6.114, 12.732], [-3.844, 13.551, 12.828], [-2.076, 3.166, 12.97], [-5.457, 9.445, 13.77], [-3.271, 6.967, 13.815], [-0.153, 4.329, 13.826], [0.239, 9.669, 13.922], [2.85, 7.06, 14.038], [-2.286, 12.221, 14.062], [-2.636, 9.61, 15.129], [-6.136, 6.959, 15.319], [-5.412, 12.243, 15.224], [-0.625, 1.646, 15.225], [-0.027, 6.929, 15.151], [-3.401, 4.338, 15.259], [-3.137, 7.134, 16.388], [-2.438, 12.294, 16.523], [-5.522, 9.555, 16.441], [2.889, 6.951, 16.517], [-0.35, 4.265, 16.405], [0.411, 9.588, 16.433], [-1.23, 8.295, 17.784], [-4.84, 5.785, 17.664], [-4.102, 11.062, 17.889], [-7.332, 8.248, 17.623], [1.268, 5.55, 17.849], [-1.997, 2.905, 17.739], [-1.006, 10.954, 18.894], [-4.155, 8.451, 19.192], [-3.718, 13.729, 19.053], [0.933, 2.75, 18.83], [1.719, 8.257, 19.031], [-1.9, 5.704, 18.674]]}, "structure_relaxed_in_r2scan": {"lattice_angstrom": [[4.013, 8.027, 0.0], [-8.027, 8.027, 0.0], [3.211, -1.333, 37.054]], "species": ["Cu", "Ge", "Cu", "Cu", "Cu", "La", "Ge", "Ge", "Ge", "Cu", "Cu", "Cu", "Cu", "Ge", "Ge", "La", "Cu", "Cu", "Ge", "La", "Ge", "Cu", "Ge", "La", "Cu", "La", "Ge", "Ge", "Ge", "Ge", "La", "La", "Ge", "Ge", "Ge", "Ge", "Ge", "Ge", "Ge", "Ge", "Ge", "Ge", "Ge", "Ge", "Ge", "Ge", "Ge", "Ge", "Ge", "Ge", "Ge", "Ge", "Ge", "Ge", "Ge", "Ge", "Ge", "Ge", "Ge", "Ge", "Ge", "Ge", "Ge", "Ge", "Ge", "Ge", "Ge", "Ge", "Ge", "Ge", "Ge", "Ge", "Ge", "Ge", "Ge", "Ge", "Ge", "Ge", "Ge", "Ge", "Ge", "Ge", "Ge", "Ge", "Ge", "Ge", "Ge", "Ge", "Ge", "Ge", "Ge", "Ge", "Ge", "Ge", "Ge", "Ge", "Ge", "Ge", "Ge", "Ge", "Ge", "Ge", "Ge", "Ge", "Ge", "Ge", "Ge", "Ge", "Ge", "Ge", "Ge", "Ge", "Ge", "Ge", "Ge", "La", "Ge", "La", "Ge", "Ge", "La", "La", "La", "La", "Cu", "Ge", "Ge", "Ge", "Cu", "Cu", "Cu", "Cu", "Cu", "Cu", "Cu", "Cu", "Cu", "Cu", "La", "La", "La", "La", "La", "La", "Cu", "Cu", "Cu", "Cu", "Cu", "Cu", "Cu", "Cu", "Cu", "Cu", "Cu", "Cu", "La", "La", "La", "La", "La", "La"], "cartesian_positions_angstrom": [[-4.057, 15.187, -16.943], [-1.093, 12.471, -16.791], [-4.194, 9.413, -16.439], [0.309, 4.396, -16.447], [-2.89, 13.617, -15.704], [-2.637, 6.199, -15.643], [-5.785, 11.007, -15.366], [-1.428, 2.381, -15.568], [-5.893, 7.943, -15.344], [-5.486, 13.486, -15.766], [-2.494, 11.168, -15.208], [0.265, 11.224, -15.299], [0.41, 8.819, -14.978], [0.468, 6.388, -14.883], [-2.056, 8.868, -14.91], [3.209, 7.648, -14.007], [-0.72, 4.382, -14.041], [0.566, 2.305, -13.718], [-0.911, 10.402, -13.259], [-1.485, 13.556, -13.238], [-4.166, 12.477, -13.917], [-2.323, 2.444, -13.251], [-2.621, 4.865, -12.725], [-4.378, 9.556, -12.877], [1.569, 4.708, -13.402], [-0.489, 7.447, -12.162], [-7.269, 8.851, -11.603], [-3.781, 14.331, -11.357], [2.229, 9.107, -11.184], [-3.711, 6.656, -11.133], [-0.111, 3.719, -10.921], [0.034, 11.242, -10.484], [1.998, 5.963, -10.345], [-2.785, 9.866, -10.024], [-1.852, 13.975, -9.868], [-5.481, 9.874, -9.835], [-1.796, 6.075, -9.701], [1.996, 7.956, -8.832], [-5.968, 12.042, -8.61], [-2.159, 11.902, -8.482], [-2.059, 8.117, -8.393], [-5.929, 7.946, -8.404], [-1.982, 3.903, -8.442], [3.949, 8.054, -7.222], [0.07, 8.102, -7.188], [0.05, 4.02, -7.094], [-0.046, 12.008, -7.072], [-4.094, 12.086, -7.033], [-4.004, 7.987, -6.94], [0.002, 1.991, -5.703], [0.021, 6.072, -5.721], [0.022, 10.021, -5.664], [-4.02, 5.971, -5.626], [-4.024, 10.05, -5.643], [-4.032, 14.127, -5.686], [-6.02, 6.02, -4.257], [-6.02, 10.033, -4.257], [2.007, 6.02, -4.257], [-2.007, 2.007, -4.257], [-2.007, 6.02, -4.257], [-2.007, 10.033, -4.257], [-6.02, 8.027, -2.838], [-6.02, 12.04, -2.838], [2.007, 8.027, -2.838], [-2.007, 4.013, -2.838], [-2.007, 8.027, -2.838], [-2.007, 12.04, -2.838], [-4.013, 4.013, -1.419], [-4.013, 8.027, -1.419], [-4.013, 12.04, -1.419], [-8.027, 8.027, -1.419], [0.0, 4.013, -1.419], [0.0, 8.027, -1.419], [-4.013, 6.02, 0.0], [-4.013, 10.033, 0.0], [-4.013, 14.047, 0.0], [0.0, 2.007, 0.0], [0.0, 6.02, 0.0], [0.0, 10.033, 0.0], [-2.007, 2.007, 1.419], [-2.007, 6.02, 1.419], [-2.007, 10.033, 1.419], [-6.02, 6.02, 1.419], [-6.02, 10.033, 1.419], [2.007, 6.02, 1.419], [-2.007, 4.013, 2.838], [-2.007, 8.027, 2.838], [-2.007, 12.04, 2.838], [-6.02, 8.027, 2.838], [-6.02, 12.04, 2.838], [2.007, 8.027, 2.838], [-8.027, 8.027, 4.257], [0.0, 4.013, 4.257], [0.0, 8.027, 4.257], [-4.013, 4.013, 4.257], [-4.013, 8.027, 4.257], [-4.013, 12.04, 4.257], [-0.032, 2.045, 5.669], [0.031, 6.008, 5.745], [0.028, 9.99, 5.668], [-4.032, 6.051, 5.656], [-4.0, 10.048, 5.669], [-3.951, 14.028, 5.646], [-1.975, 10.088, 7.062], [-6.042, 10.032, 7.053], [-2.079, 6.048, 7.123], [-6.012, 6.107, 7.132], [2.005, 10.026, 7.155], [2.171, 6.046, 7.167], [-2.548, 8.138, 8.445], [-1.48, 12.086, 8.486], [-2.826, 3.987, 8.455], [-6.49, 8.168, 8.59], [2.68, 8.119, 8.62], [-5.959, 11.915, 8.618], [-0.106, 5.963, 9.506], [-3.992, 10.827, 9.943], [-3.822, 13.898, 9.981], [-0.823, 8.795, 10.124], [-1.814, 3.728, 10.696], [-4.031, 8.083, 11.05], [1.051, 2.674, 11.303], [-0.978, 11.455, 11.444], [1.81, 8.526, 11.698], [-1.7, 5.547, 12.363], [1.576, 5.517, 12.453], [-4.054, 11.094, 12.51], [-1.262, 7.999, 12.49], [-7.13, 7.855, 12.692], [-5.352, 6.054, 12.761], [-3.788, 13.513, 12.782], [-2.098, 3.112, 12.951], [-5.593, 9.497, 13.791], [-3.216, 6.941, 13.792], [-0.129, 4.262, 13.84], [0.143, 9.699, 13.914], [2.893, 6.979, 14.043], [-2.276, 12.172, 14.078], [-2.735, 9.586, 15.112], [-6.087, 6.95, 15.313], [-5.376, 12.283, 15.281], [-0.666, 1.62, 15.221], [-0.077, 6.93, 15.13], [-3.384, 4.33, 15.199], [-3.106, 7.078, 16.411], [-2.439, 12.273, 16.578], [-5.597, 9.615, 16.454], [2.894, 6.95, 16.545], [-0.349, 4.247, 16.43], [0.344, 9.614, 16.441], [-1.251, 8.285, 17.772], [-4.845, 5.76, 17.697], [-4.114, 11.082, 17.935], [-7.342, 8.268, 17.61], [1.234, 5.571, 17.822], [-2.023, 2.894, 17.727], [-1.015, 10.891, 18.987], [-4.128, 8.454, 19.191], [-3.716, 13.797, 19.156], [0.926, 2.766, 18.909], [1.678, 8.233, 19.074], [-1.922, 5.708, 18.762]]}}, {"contact_face": "(10-10)", "contact_strains_percent": [3.9, -6.7], "area_angstrom2": 64.4, "formula": "Cu24Ge60La16", "electron_barrier_eV": 0.17, "hole_barrier_eV": 0.48, "interface_energy_J_per_m2": -0.62, "rough_electron_barriers_at_the_semiconductors_upper_and_lower_faces_from_the_field_in_its_middle_eV": [0.22, 0.12], "k_mesh": [4, 4, 1], "largest_force_eV_per_angstrom": 0.042, "relaxation_settled": true, "thickest_mixed_layer_angstrom": 0.0, "contact_atoms": 40, "contact_atoms_over_3.6_angstrom_from_the_semiconductors": 24, "structure_from_the_learned_potential": {"lattice_angstrom": [[8.027, 0.0, 0.0], [0.0, 8.027, 0.0], [-2.014, -4.006, 34.088]], "species": ["Cu", "Cu", "Cu", "Cu", "Cu", "Cu", "Cu", "Cu", "La", "La", "La", "La", "Ge", "Ge", "Ge", "Ge", "Ge", "Ge", "Ge", "Ge", "Ge", "Ge", "Ge", "Ge", "Ge", "Ge", "Ge", "Ge", "Ge", "Ge", "Ge", "Ge", "Ge", "Ge", "Ge", "Ge", "Ge", "Ge", "Ge", "Ge", "Ge", "Ge", "Ge", "Ge", "Ge", "Ge", "Ge", "Ge", "Ge", "Ge", "Ge", "Ge", "Ge", "Ge", "Ge", "Ge", "Ge", "Ge", "Ge", "Ge", "Ge", "Ge", "Ge", "Ge", "Ge", "Ge", "Ge", "Ge", "Ge", "Ge", "Ge", "Ge", "La", "La", "La", "La", "Cu", "Cu", "Cu", "Cu", "Cu", "Cu", "Cu", "Cu", "La", "La", "La", "La", "Cu", "Cu", "Cu", "Cu", "Cu", "Cu", "Cu", "Cu", "La", "La", "La", "La"], "cartesian_positions_angstrom": [[2.015, 8.03, -13.883], [6.031, 4.017, -13.882], [6.025, 8.03, -13.882], [2.013, 4.017, -13.882], [2.026, 2.011, -12.55], [6.034, 6.026, -12.55], [2.025, 6.026, -12.55], [6.034, 2.012, -12.55], [8.046, 4.016, -11.34], [4.033, 4.016, -11.336], [4.034, 8.029, -11.333], [8.047, 8.029, -11.336], [2.026, 2.01, -10.026], [2.026, 6.022, -10.026], [6.042, 2.01, -10.026], [6.042, 6.022, -10.026], [2.014, 8.031, -8.55], [2.014, 4.018, -8.55], [6.028, 8.031, -8.55], [6.029, 4.018, -8.55], [4.019, 0.002, -7.118], [8.033, 8.029, -7.117], [8.032, 4.017, -7.115], [4.019, 4.017, -7.116], [4.015, 6.023, -5.685], [4.015, 2.008, -5.686], [0.002, 6.023, -5.685], [0.002, 2.009, -5.686], [6.02, 2.007, -4.257], [6.02, 6.02, -4.257], [2.007, 2.007, -4.257], [2.007, 6.02, -4.257], [6.02, 4.013, -2.838], [6.02, 8.027, -2.838], [2.007, 4.013, -2.838], [2.007, 8.027, -2.838], [0.0, 0.0, -1.419], [0.0, 4.013, -1.419], [4.013, 0.0, -1.419], [4.013, 4.013, -1.419], [0.0, 2.007, 0.0], [0.0, 6.02, 0.0], [4.013, 2.007, 0.0], [4.013, 6.02, 0.0], [2.007, 6.02, 1.419], [2.007, 2.007, 1.419], [6.02, 6.02, 1.419], [6.02, 2.007, 1.419], [2.007, 8.027, 2.838], [2.007, 4.013, 2.838], [6.02, 8.027, 2.838], [6.02, 4.013, 2.838], [4.013, 4.013, 4.257], [4.013, 0.0, 4.257], [8.027, 4.013, 4.257], [8.027, 0.0, 4.257], [4.011, 6.019, 5.682], [4.011, 2.006, 5.682], [8.024, 6.02, 5.686], [8.024, 2.006, 5.687], [2.005, 6.017, 7.112], [6.014, 6.017, 7.112], [6.013, 2.003, 7.113], [2.006, 2.004, 7.113], [6.014, 4.01, 8.546], [2.0, 4.01, 8.546], [2.0, 8.022, 8.546], [6.014, 8.022, 8.546], [8.018, 4.004, 10.019], [4.005, 8.017, 10.019], [4.004, 4.004, 10.019], [8.018, -0.01, 10.019], [1.998, 2.0, 11.332], [6.011, 2.0, 11.331], [6.012, 6.013, 11.335], [1.998, 6.014, 11.335], [4.005, -0.0, 12.541], [4.002, 4.012, 12.541], [8.017, 4.012, 12.542], [8.015, -0.0, 12.542], [4.004, 2.007, 13.885], [8.018, 6.02, 13.885], [4.008, 6.02, 13.885], [-0.003, 2.007, 13.885], [6.01, 0.001, 15.102], [6.01, 4.012, 15.102], [1.997, -0.001, 15.103], [1.997, 4.014, 15.103], [8.02, 6.025, 16.363], [8.021, 2.011, 16.363], [4.008, 6.024, 16.363], [4.007, 2.011, 16.363], [8.022, 0.006, 17.721], [8.024, 4.02, 17.721], [4.01, 0.006, 17.721], [4.009, 4.02, 17.721], [6.012, 2.013, 18.983], [6.013, 6.024, 18.982], [1.999, 2.011, 18.983], [1.999, 6.026, 18.983]]}, "structure_relaxed_in_r2scan": {"lattice_angstrom": [[8.027, 0.0, 0.0], [0.0, 8.027, 0.0], [-2.014, -4.008, 34.169]], "species": ["Cu", "Cu", "Cu", "Cu", "Cu", "Cu", "Cu", "Cu", "La", "La", "La", "La", "Ge", "Ge", "Ge", "Ge", "Ge", "Ge", "Ge", "Ge", "Ge", "Ge", "Ge", "Ge", "Ge", "Ge", "Ge", "Ge", "Ge", "Ge", "Ge", "Ge", "Ge", "Ge", "Ge", "Ge", "Ge", "Ge", "Ge", "Ge", "Ge", "Ge", "Ge", "Ge", "Ge", "Ge", "Ge", "Ge", "Ge", "Ge", "Ge", "Ge", "Ge", "Ge", "Ge", "Ge", "Ge", "Ge", "Ge", "Ge", "Ge", "Ge", "Ge", "Ge", "Ge", "Ge", "Ge", "Ge", "Ge", "Ge", "Ge", "Ge", "La", "La", "La", "La", "Cu", "Cu", "Cu", "Cu", "Cu", "Cu", "Cu", "Cu", "La", "La", "La", "La", "Cu", "Cu", "Cu", "Cu", "Cu", "Cu", "Cu", "Cu", "La", "La", "La", "La"], "cartesian_positions_angstrom": [[2.016, 8.026, -13.895], [6.029, 4.013, -13.895], [6.028, 8.026, -13.895], [2.014, 4.013, -13.895], [2.018, 2.006, -12.552], [6.03, 6.019, -12.552], [2.018, 6.019, -12.552], [6.03, 2.006, -12.552], [8.037, 4.012, -11.3], [4.024, 4.012, -11.3], [4.024, 8.025, -11.299], [8.037, 8.025, -11.3], [2.018, 2.006, -10.038], [2.018, 6.02, -10.038], [6.032, 2.006, -10.038], [6.032, 6.02, -10.038], [2.012, 8.026, -8.542], [2.012, 4.013, -8.542], [6.026, 8.026, -8.542], [6.026, 4.013, -8.542], [4.018, 0.001, -7.11], [8.031, 8.027, -7.11], [8.031, 4.013, -7.11], [4.018, 4.013, -7.111], [4.014, 6.02, -5.688], [4.014, 2.007, -5.688], [0.001, 6.02, -5.688], [0.001, 2.007, -5.687], [6.02, 2.007, -4.257], [6.02, 6.02, -4.257], [2.007, 2.007, -4.257], [2.007, 6.02, -4.257], [6.02, 4.013, -2.838], [6.02, 8.027, -2.838], [2.007, 4.013, -2.838], [2.007, 8.027, -2.838], [0.0, 0.0, -1.419], [0.0, 4.013, -1.419], [4.013, 0.0, -1.419], [4.013, 4.013, -1.419], [0.0, 2.007, 0.0], [0.0, 6.02, 0.0], [4.013, 2.007, 0.0], [4.013, 6.02, 0.0], [2.007, 6.02, 1.419], [2.007, 2.007, 1.419], [6.02, 6.02, 1.419], [6.02, 2.007, 1.419], [2.007, 8.027, 2.838], [2.007, 4.013, 2.838], [6.02, 8.027, 2.838], [6.02, 4.013, 2.838], [4.013, 4.013, 4.257], [4.013, 0.0, 4.257], [8.027, 4.013, 4.257], [8.027, 0.0, 4.257], [4.011, 6.02, 5.68], [4.011, 2.006, 5.68], [8.024, 6.02, 5.679], [8.024, 2.006, 5.679], [2.003, 6.02, 7.099], [6.018, 6.02, 7.099], [6.018, 2.007, 7.099], [2.003, 2.007, 7.099], [6.015, 4.013, 8.53], [2.002, 4.013, 8.53], [2.002, 8.026, 8.53], [6.015, 8.026, 8.53], [8.021, 4.007, 10.026], [4.008, 8.02, 10.026], [4.008, 4.007, 10.026], [8.021, -0.006, 10.026], [2.001, 2.005, 11.329], [6.014, 2.005, 11.329], [6.014, 6.018, 11.329], [2.0, 6.018, 11.329], [4.007, -0.0, 12.544], [4.006, 4.013, 12.544], [8.02, 4.013, 12.544], [8.019, -0.0, 12.544], [4.004, 2.007, 13.895], [8.017, 6.02, 13.895], [4.005, 6.02, 13.895], [-0.008, 2.007, 13.895], [6.011, 0.001, 15.133], [6.011, 4.014, 15.134], [1.998, 0.001, 15.134], [1.998, 4.014, 15.134], [8.018, 6.023, 16.378], [8.019, 2.01, 16.378], [4.006, 6.023, 16.378], [4.005, 2.01, 16.378], [8.023, 0.004, 17.787], [8.023, 4.017, 17.787], [4.01, 0.004, 17.787], [4.009, 4.017, 17.787], [6.019, 2.012, 19.011], [6.019, 6.025, 19.011], [2.006, 2.011, 19.011], [2.006, 6.026, 19.011]]}}], "notes_on_the_results": {"notes": ["at electron barriers under 0.28 eV the Fermi level is inside r²SCAN's own conduction band, whose electrons may hold the barrier up", "in 3 of its 4 cells the two crystals have mixed, so the interface isn't abrupt: the barrier there is that of the mixed layer found, and not of the contact's own crystal and face, and the interface energy includes the heat of that reaction, as far as this thin cell and short search let it go", "the search could add or remove atoms at the chemical potentials given, as if from a reservoir, and the interface energy includes what that gained; had the two crystals been their only source, with pure elements left over, the same cells would give −0.73 J/m², or less if those elements reacted in turn"]}, "run_times": ["structure search with the learned potential PET-MAD, 4 runs (100 to 162 atoms): 607 to 768 s each on 16 vCPUs (AMD EPYC).", "r²SCAN relaxation in our DFT code, 4 runs (100 to 162 atoms): 80 to 435 s each on 16 vCPUs (AMD EPYC).", "r²SCAN single point in our DFT code (116 atoms): 845 s on 16 vCPUs (AMD EPYC).", "r²SCAN single point in our DFT code, 2 runs (129 to 162 atoms): 130 to 206 s each on 60 vCPUs (AMD EPYC).", "r²SCAN single point in our DFT code (100 atoms): 125 s on 16 vCPUs (AMD EPYC)."]}